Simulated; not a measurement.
{"material": "amorphous SiO₂/largely crystalline HfO₂ with an oxide layer of Tm, at 3.6×10¹⁴ cations/cm²", "family": "thinner and thicker dipole layers between amorphous silica and largely crystalline hafnia", "design": {"dopant": "Tm", "codopant": null, "share": 50, "cations": 4}, "added_cations_1e14_per_cm2": {"Tm": 3.63}, "method": "Learned potentials made this structure. NEP89 quenched the two films, and PET-MAD relaxed them, and then, with every mass set to 25 u, melted the middle of the stack at 5000 K, held it at 3200 K for 4.5 ps, cooled it to 1400 K in 9 ps and then to 100 K, and relaxed it. r²SCAN in our DFT code at 500 eV (PAW, Γ point, dipole correction) then relaxed it for up to 12 steps, towards 0.12 eV/Å. Atoms tagged 0 stayed where the potentials put them, and those tagged 2 moved as one body. The undoped stacks' and crystalline oxides' values were calculated beforehand in our DFT code, with the same PAW files. A threshold shift is the vacuum step of a blank, which is the same stack with a layer of HfO₂, less this stack's. The learned potential is poor for open 4f shells, so it melted Lu in place of Tm, and only the DFT relaxation tells the two apart. There Tm is trivalent, with its 4f electrons held in the core, so their levels are left out of the gap. The blank's layer has as many cations as this one. What HSE06 adds to the blank is taken from a blank with eight. No cell was tested for whether bonds still join the silica to the hafnia.", "check_against_measurements": "At this dose the method failed its check. With La, Al and Y, mean shifts from the blank were 0.165 V off, where predicting no shift gives 0.166, though the three came out in the measured order. From the stack with no layer, which wasn't the check's zero, they were 0.05 V off. The measured values were interpolated or scaled from other doses, and the other elements and quantities are unchecked at this one. No measured shift was compared for Tm.", "limits": "There is no silicon channel, gate metal or fixed charge, and the layer was put at the interface by hand. The potentials have no explicit long-range electrostatics. PET-MAD's energies favour large dipoles more than r²SCAN's do, so it probably exaggerates differences between layers. The slab's free faces can set its gap. The melt's height is fixed by an assumed volume for each oxide, which the added thickness mostly repeats.", "note": "This is one small glass. Its step scatters from glass to glass by 0.6 to 1.2 V, depending on the layer, so only the mean of many is a prediction. A state's shares are as our DFT code divides it among the atoms, and another division would give other shares.", "caution": "Some of these results are doubtful; see the notes after them.", "zero_of_the_shifts": "The blank only adds HfO₂ to HfO₂, which should shift nothing, yet its vacuum step lies 0.21 ± 0.05 V from that of the stack with no layer, for an unknown cause. So the zero of these shifts is unsure by about that much, and those from the blank were mostly more negative than the measured ones. This layer's mean shift is negative from the blank and positive from the stack with no layer, so the calculation doesn't show which way it moves a threshold.", "threshold_shift_of_all_cells_V": {"mean": -0.012, "standard_error": 0.068, "cells": 128, "mean_from_the_stack_with_no_layer": 0.201}, "r2SCAN": {"vacuum_step_hafnia_less_silica_eV": -0.675, "slab_gap_eV": 4.365, "highest_filled_state_shares": {"O": 0.95, "Si": 0.0, "Hf": 0.05, "Tm": 0.0}, "lowest_empty_state_shares": {"O": 0.39, "Si": 0.0, "Hf": 0.61, "Tm": 0.0}, "threshold_shift_V": -0.706, "largest_force_left_eV_per_angstrom": 0.098, "dopants": {"Tm": {"effective_coordination_number": 4.83, "oxygen_bond_angstrom": 2.196, "share_of_its_oxygens_on_Si": 0.78, "share_of_its_oxygens_on_Hf": 0.44}}, "Si_O_Si_bridges": 39, "oxygens_on_one_Si": 18, "O_O_bonds": 0}, "structure_from_the_learned_potentials": {"cell_angstrom": [10.5, 10.5, 28.0], "elements": "O O Si O O O O O O O Si O O O Si Si O O Si Si O O Si Si O O Si O Si Si O Si Si Si Si Si O Si Si O Si O Si O O O O O Si O O O O O O Si O O O O O O O Si O O Si O O O O O Hf O O Hf O O O O O Hf Hf Hf O Hf O O O O Hf O O O Hf O O Hf Hf O O O O O O O Hf O O O Hf Hf Hf O O O O O O O O Hf O O O Hf Hf Hf O Hf O Hf O O Hf O O O O Hf Hf Hf O O Tm O O Tm Tm O Tm O O O", "tags": "0101110100101101000010010111110001110000000001010000111101111101111110002112122122111122222122111122112112122111211221212211211212222112112212211111111111", "positions_angstrom": [[8.918, 8.432, 8.424], [4.927, 9.369, 13.08], [9.775, 1.052, 7.191], [5.908, 6.352, 12.519], [1.134, 10.375, 10.694], [5.817, 0.77, 11.302], [4.837, 8.443, 8.022], [0.194, 6.603, 12.842], [6.283, 1.078, 8.638], [0.777, 1.049, 6.603], [6.378, 6.349, 10.966], [5.702, 6.305, 5.594], [9.512, 10.117, 14.23], [5.048, 6.629, 10.046], [7.134, 6.383, 6.466], [0.106, 10.095, 15.451], [3.78, 4.45, 5.339], [2.109, 9.531, 5.478], [1.842, 8.138, 6.32], [5.511, 2.351, 7.992], [9.669, 8.627, 11.03], [2.535, 3.349, 7.293], [4.111, 5.93, 5.99], [8.073, 3.811, 10.446], [6.579, 3.515, 7.77], [5.678, 8.195, 18.01], [0.49, 1.22, 10.04], [1.687, 4.262, 12.467], [4.885, 0.42, 12.531], [8.492, 8.593, 9.992], [4.159, 5.885, 7.614], [8.142, 3.76, 7.492], [2.794, 3.078, 8.862], [9.553, 2.762, 12.484], [3.823, 4.179, 15.72], [1.558, 5.83, 12.94], [8.94, 2.442, 6.891], [2.239, 0.499, 6.176], [9.228, 8.556, 6.834], [8.087, 7.658, 6.064], [5.133, 6.892, 8.457], [8.111, 5.044, 6.467], [3.501, 2.99, 6.028], [4.367, 2.756, 9.061], [4.866, 2.257, 6.518], [10.345, 1.923, 11.323], [2.849, 6.98, 5.671], [6.794, 4.756, 10.83], [3.508, 9.333, 8.352], [3.264, 0.193, 7.458], [6.653, 6.576, 8.008], [2.259, 8.384, 7.889], [7.687, 10.001, 10.101], [0.782, 8.595, 15.236], [4.325, 3.804, 11.988], [2.59, 9.956, 11.252], [0.204, 7.961, 6.376], [2.594, 4.314, 9.909], [7.638, 2.27, 10.387], [8.57, 3.673, 17.94], [7.5, 7.379, 10.502], [7.146, 1.599, 17.474], [8.663, 4.085, 9.003], [6.896, 0.873, 10.121], [3.504, 9.578, 9.947], [9.09, 4.112, 11.657], [2.991, 4.496, 11.471], [1.76, 1.964, 9.378], [10.407, 3.093, 13.79], [9.102, 10.183, 6.582], [2.8, 1.732, 5.246], [9.939, 0.973, 8.81], [10.32, 8.017, 22.328], [3.162, 5.326, 16.762], [4.721, 4.987, 14.665], [6.82, 2.769, 22.33], [1.65, 5.101, 19.064], [1.573, 4.062, 22.702], [3.32, 1.294, 20.94], [3.357, 0.672, 12.034], [10.318, 9.269, 20.744], [3.32, 2.768, 22.328], [3.233, 0.386, 18.365], [9.254, 1.766, 17.837], [0.388, 5.077, 16.284], [6.801, 3.62, 16.89], [8.57, 1.624, 22.754], [3.32, 6.545, 20.942], [6.821, 6.544, 20.942], [8.568, 9.312, 22.702], [8.57, 5.432, 21.229], [8.684, 5.783, 19.149], [10.321, 6.546, 20.938], [1.569, 1.622, 22.752], [4.603, 6.933, 16.917], [6.945, 3.307, 15.008], [0.208, 7.238, 17.851], [10.311, 4.86, 18.196], [3.32, 8.018, 22.329], [5.07, 1.622, 22.754], [2.307, 8.779, 12.326], [5.406, 1.101, 13.937], [10.319, 1.295, 20.942], [2.299, 6.368, 14.318], [2.869, 6.153, 11.834], [5.071, 6.872, 22.754], [6.834, 10.048, 18.172], [6.819, 9.268, 20.746], [10.319, 4.019, 20.748], [3.746, 0.043, 16.512], [7.01, 6.735, 18.732], [0.732, 2.795, 15.539], [6.821, 8.017, 22.329], [6.598, 5.735, 17.041], [9.3, 1.959, 15.894], [5.066, 4.063, 22.703], [8.566, 4.064, 22.704], [9.941, 10.144, 16.972], [6.82, 1.295, 20.942], [5.123, 0.162, 19.068], [8.572, 6.872, 22.754], [5.07, 0.182, 21.229], [8.174, 8.369, 18.414], [1.408, 10.259, 18.997], [3.32, 4.018, 20.744], [3.4, 4.195, 18.656], [10.178, 8.991, 18.634], [1.569, 0.182, 21.227], [4.762, 3.527, 16.932], [5.07, 5.432, 21.23], [5.069, 9.312, 22.702], [8.568, 0.183, 21.229], [6.82, 4.017, 20.746], [4.973, 5.549, 19.044], [4.991, 9.917, 15.195], [1.568, 9.313, 22.7], [2.675, 3.218, 15.231], [8.665, 0.2, 19.096], [3.32, 9.267, 20.745], [10.32, 2.768, 22.33], [1.428, 6.911, 16.21], [1.569, 5.432, 21.23], [1.569, 6.872, 22.754], [0.452, 2.875, 17.696], [4.08, 7.366, 13.196], [6.721, 10.006, 16.068], [8.155, 2.069, 12.904], [5.998, 4.153, 13.173], [0.141, 8.678, 12.785], [2.886, 7.804, 17.199], [7.785, 1.174, 14.706], [4.767, 7.888, 15.193], [1.154, 0.821, 15.384], [3.059, 2.293, 18.453]]}, "structure_after_r2SCAN": {"cell_angstrom": [10.5, 10.5, 28.0], "elements": "O O Si O O O O O O O Si O O O Si Si O O Si Si O O Si Si O O Si O Si Si O Si Si Si Si Si O Si Si O Si O Si O O O O O Si O O O O O O Si O O O O O O O Si O O Si O O O O O Hf O O Hf O O O O O Hf Hf Hf O Hf O O O O Hf O O O Hf O O Hf Hf O O O O O O O Hf O O O Hf Hf Hf O O O O O O O O Hf O O O Hf Hf Hf O Hf O Hf O O Hf O O O O Hf Hf Hf O O Tm O O Tm Tm O Tm O O O", "tags": "0101110100101101000010010111110001110000000001010000111101111101111110002112122122111122222122111122112112122111211221212211211212222112112212211111111111", "positions_angstrom": [[8.918, 8.432, 8.424], [4.903, 9.331, 13.046], [9.775, 1.052, 7.191], [5.903, 6.37, 12.503], [1.098, 10.393, 10.735], [5.77, 0.725, 11.269], [4.837, 8.443, 8.022], [0.136, 6.576, 12.781], [6.283, 1.078, 8.638], [0.777, 1.049, 6.603], [6.357, 6.39, 10.95], [5.702, 6.305, 5.594], [9.473, 10.115, 14.214], [5.02, 6.658, 10.045], [7.134, 6.383, 6.466], [0.083, 10.104, 15.416], [3.78, 4.45, 5.339], [2.109, 9.531, 5.478], [1.842, 8.138, 6.32], [5.511, 2.351, 7.992], [9.676, 8.609, 11.003], [2.535, 3.349, 7.293], [4.111, 5.93, 5.99], [8.03, 3.835, 10.436], [6.579, 3.515, 7.77], [5.604, 8.2, 17.992], [0.495, 1.234, 10.031], [1.651, 4.246, 12.411], [4.859, 0.386, 12.514], [8.489, 8.618, 9.983], [4.159, 5.885, 7.614], [8.142, 3.76, 7.492], [2.794, 3.078, 8.862], [9.526, 2.751, 12.468], [3.769, 4.192, 15.635], [1.504, 5.81, 12.889], [8.94, 2.442, 6.891], [2.239, 0.499, 6.176], [9.228, 8.556, 6.834], [8.087, 7.658, 6.064], [5.133, 6.892, 8.457], [8.111, 5.044, 6.467], [3.501, 2.99, 6.028], [4.367, 2.756, 9.061], [4.866, 2.257, 6.518], [10.351, 2.014, 11.262], [2.849, 6.98, 5.671], [6.763, 4.81, 10.755], [3.508, 9.333, 8.352], [3.264, 0.193, 7.458], [6.653, 6.576, 8.008], [2.259, 8.384, 7.889], [7.728, 10.048, 10.106], [0.761, 8.605, 15.186], [4.304, 3.828, 11.924], [2.562, 9.945, 11.252], [0.204, 7.961, 6.376], [2.556, 4.334, 9.862], [7.555, 2.311, 10.403], [8.5, 3.67, 17.857], [7.458, 7.438, 10.489], [7.096, 1.582, 17.349], [8.663, 4.085, 9.003], [6.879, 0.883, 10.127], [3.472, 9.581, 9.943], [8.979, 4.114, 11.706], [2.954, 4.501, 11.426], [1.79, 1.935, 9.371], [10.377, 3.129, 13.759], [9.102, 10.183, 6.582], [2.8, 1.732, 5.246], [9.939, 0.973, 8.81], [10.247, 8.018, 22.245], [3.089, 5.318, 16.685], [4.667, 4.996, 14.574], [6.746, 2.77, 22.247], [1.584, 5.104, 18.985], [1.499, 4.063, 22.619], [3.246, 1.295, 20.857], [3.324, 0.653, 12.048], [10.245, 9.27, 20.661], [3.247, 2.769, 22.245], [3.166, 0.368, 18.316], [9.192, 1.765, 17.769], [0.337, 5.05, 16.228], [6.741, 3.631, 16.806], [8.497, 1.624, 22.671], [3.246, 6.546, 20.859], [6.748, 6.545, 20.859], [8.495, 9.313, 22.619], [8.497, 5.433, 21.146], [8.618, 5.779, 19.075], [10.248, 6.547, 20.855], [1.496, 1.622, 22.669], [4.515, 6.93, 16.938], [6.939, 3.314, 14.936], [0.116, 7.233, 17.768], [10.241, 4.847, 18.139], [3.247, 8.019, 22.246], [4.996, 1.623, 22.671], [2.296, 8.744, 12.304], [5.386, 1.068, 13.91], [10.246, 1.296, 20.858], [2.221, 6.356, 14.272], [2.824, 6.146, 11.798], [4.997, 6.873, 22.671], [6.762, 10.04, 18.11], [6.746, 9.268, 20.662], [10.246, 4.02, 20.665], [3.683, -0.007, 16.476], [6.959, 6.739, 18.662], [0.689, 2.814, 15.508], [6.748, 8.018, 22.246], [6.539, 5.734, 16.983], [9.276, 1.959, 15.833], [4.992, 4.064, 22.62], [8.493, 4.065, 22.621], [9.895, 10.15, 16.918], [6.747, 1.296, 20.859], [5.063, 0.177, 19.0], [8.499, 6.872, 22.671], [4.996, 0.182, 21.146], [8.111, 8.371, 18.332], [1.328, 10.269, 18.93], [3.246, 4.019, 20.661], [3.319, 4.18, 18.574], [10.104, 8.983, 18.568], [1.495, 0.183, 21.144], [4.706, 3.531, 16.841], [4.996, 5.433, 21.147], [4.996, 9.313, 22.619], [8.495, 0.184, 21.146], [6.746, 4.018, 20.663], [4.88, 5.554, 18.956], [4.931, 9.888, 15.162], [1.495, 9.314, 22.617], [2.626, 3.228, 15.145], [8.587, 0.198, 19.023], [3.247, 9.268, 20.662], [10.247, 2.769, 22.247], [1.366, 6.897, 16.172], [1.496, 5.433, 21.147], [1.495, 6.873, 22.671], [0.388, 2.868, 17.665], [4.038, 7.325, 13.196], [6.659, 9.948, 16.015], [8.197, 1.937, 12.87], [5.982, 4.172, 13.114], [0.124, 8.666, 12.784], [2.789, 7.771, 17.218], [7.739, 1.126, 14.697], [4.663, 7.881, 15.202], [1.126, 0.83, 15.343], [2.997, 2.277, 18.352]]}, "notes_on_the_results": {"known_limit": "Where our DFT code holds a lanthanide's 4f shell in the core, it uses pslibrary's PAW files with an added f projector. That projector was set by agreement with VASP, so a repeat in VASP isn't wholly independent. "}, "run_times": ["melt and quench of 2 cells with the learned potential PET-MAD, 64 runs (154 atoms): 1,906 to 5,126 s each on 4 vCPUs (AMD EPYC, Intel Xeon).", "r²SCAN relaxation in our DFT code, 128 runs (154 atoms): 114 to 823 s each on 16 vCPUs (AMD EPYC, Intel Xeon).", "HSE06 single point in our DFT code, 4 runs (154 atoms): 477 to 564 s each on 16 vCPUs (AMD EPYC)."]}